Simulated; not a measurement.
{"formula": "Cu3Sn", "space_group": "R-3m", "property": "Mössbauer parameters", "of": {"nucleus": "119Sn"}, "method": {"name": "r²SCAN", "program": "dft", "known_error": "In our tests its isomer shifts missed 27 measured ones by 0.12 mm/s on average, and its splittings were typically a quarter off, and too large for tin(II)."}, "notes": ["The parameters are for atoms at rest. Velocities are for the γ ray of 23.87 keV. The splitting has the sign of eQVzz, for the excited level's tabulated quadrupole moment Q of −132 mb (Stone, IAEA, INDC(NDS)-0833, 2021). A site's number counts its element's sites in the structure's order.", "The isomer shift is against CaSnO₃ or SnO₂, from the density at the nucleus by a straight line that is fitted to the measured shifts of 27 sites. How well it ranks similar crystals hasn't been tested.", "Spin–orbit coupling is left out, which can move the gradients at and beside Sn. In our tests it moved some heavy elements' by next to nothing, and Bi's in Bi₂Se₃ by over half.", "The remaining notes are on the crystal's structure and ground state.", "r²SCAN puts grey tin, the reference for Sn, about 0.1 eV per atom too far below white tin, the metal (against the real difference in Mehl et al., arXiv:2010.07168). So a metal's formation energy can be about 0.1 eV too high for each Sn atom, as our fit to measured intermetallics also finds, with a wide scatter. That changes its energy above the hull only where elemental Sn is a competing phase."], "caution": "The crystal's structure or ground state is in some doubt; see the notes after the results.", "structure": {"cell": {"a": 4.949, "c": 24.594}, "sites": [["Cu", "3a", 0, 0, 0], ["Cu", "6c", 0, 0, 0.1669], ["Cu", "18h", 0.1656, 0.8344, 0.7489], ["Sn", "3b", 0, 0, 0.5], ["Sn", "6c", 0, 0, 0.3612]], "relaxed_in": "r²SCAN", "starting_structure": "a calculated one from the Alexandria database"}, "values": {"sites": {"Sn1": {"isomer_shift_mm_per_s": 2.4, "quadrupole_splitting_mm_per_s": -1.24, "Vzz_1e21_V_per_m2": 15.0, "asymmetry": 0, "Vzz_axis": "along c"}, "Sn2": {"isomer_shift_mm_per_s": 2.09, "quadrupole_splitting_mm_per_s": -0.31, "Vzz_1e21_V_per_m2": 3.7, "asymmetry": 0, "Vzz_axis": "along c"}}, "mean_isomer_shift_mm_per_s": 2.2}, "ground_state": {"method": "r²SCAN", "program": "dft", "energy_above_hull_meV_per_atom": 89, "magnetic_order": "none"}, "notes_on_the_results": {"notes": ["At Sn2, a coarser mesh of k-points changes the quadrupole splitting by 0.05 mm/s.", "By Löwdin's projections, Sn1's valence shell holds 1.71 s and 2.93 p electrons, of which the p orbital along the axis of Vzz holds 0.81 electrons, and the two across it 1.06 each on average; Sn2's valence shell holds 1.60 s and 2.93 p electrons, of which the p orbital along the axis of Vzz holds 0.97 electrons, and the two across it 0.98 each on average. These counts move charge from anions to cations, so they compare only between sites with like neighbours, and to about 0.03 electron. In our tests such counts followed large changes of a gradient, but not always those of about 10%. In a few test crystals an s electron was worth about +3.6 mm/s of shift, and a p electron −0.4.", "The remaining notes are on the crystal's structure and ground state.", "Another structure of this formula, one from the Materials Project in space group P6_3/mmc, lies 63 meV per atom below the crystal."]}, "run_times": {"this_property": ["r²SCAN single point with electric field gradients (12 atoms, 1,323 k-points): 16 s on 16 vCPUs (AMD EPYC).", "r²SCAN single point with electric field gradients (12 atoms, 500 k-points): 28 s on 4 vCPUs (AMD EPYC).", "r²SCAN single point (12 atoms, 500 k-points): 41 s on 4 vCPUs (AMD EPYC).", "Together these used 8.9 vCPU-minutes."]}}